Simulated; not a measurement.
{"formula": "GaSbO3", "space_group": "Cc", "property": "band gap", "method": {"name": "HSE06, without phonons or spin–orbit coupling, but for the values that name the coupling", "program": "dft", "known_error": "In our tests on 31 oxides and halides of Zn, Cd, Ga, In, Ge, Sn or Sb, HSE06's gap was nearly always narrower than the measured one, by 0.55 eV on average."}, "notes": ["HSE06's band edges were sought on its k-mesh, at points where the ground state's bands lie at or near their edges, and where its own levels pointed to a narrower gap. So a place that symmetry doesn't fix is usually taken from those bands, and is only rough.", "The change that spin–orbit coupling makes to the gap is from HSE06 made self-consistent with it.", "Coordinates of k are in the reciprocal axes of the conventional cell."], "structure": {"cell": {"a": 10.311, "b": 5.577, "c": 5.549, "beta": 111.82}, "sites": [["Ga", "4a", 0, 0.1731, 0], ["Sb", "4a", 0.2072, 0.3154, 0.633], ["O", "4a", 0.0574, 0.085, 0.3465], ["O", "4a", 0.0766, 0.4371, 0.9093], ["O", "4a", 0.3078, 0.3545, 0.3731]], "relaxed_in": "r²SCAN", "starting_structure": "a calculated one from the Alexandria database"}, "values": {"band_gap_eV": 3.42, "gap_type": "indirect", "valence_top_at": "near k = (1, 0.33, 0)", "conduction_bottom_at": "zone-boundary point k = (1, 0, 0)", "least_direct_gap_eV": 3.46, "least_direct_gap_at": "zone-boundary point k = (1, 0, 0)", "band_gap_with_spin_orbit_eV": 3.39, "least_direct_gap_with_spin_orbit_eV": 3.44}, "ground_state": {"method": "r²SCAN", "program": "dft", "energy_above_hull_meV_per_atom": 67, "band_gap_eV": 2.69, "band_gap_with_spin_orbit_eV": 2.67, "magnetic_order": "none"}, "run_times": {"this_property": ["HSE06 single point with band energies, 2 runs (10 atoms): 9 s (24 k-points, bands at 1 k-point) and 18 s (60 k-points, bands at 4 k-points) on 16 vCPUs (AMD EPYC).", "HSE06+SOC single point with band energies (10 atoms, 24 k-points, bands at 1 k-point): 51 s on 16 vCPUs (AMD EPYC).", "Together these used 21 vCPU-minutes."]}}